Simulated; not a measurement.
{"series": "Responses to fields and strains: GaN with n Be on cation sites and n O on anion sites, in a cell of 48 formula units, stress-free", "what_changes": "the number n", "about": "These values are gathered from the members' own records, and the series may have further members that aren't given here. A pair of members is compared in the methods that have both. The methods disagree on it if two put it in opposite orders, each by more than any stated margin, and it's otherwise too close to tell if one is within that margin. Signs are counted likewise. A percentage is null where the mean size is within the margin. Agreement between methods doesn't show that they're right.", "quantities": [{"quantity": "the wurtzite phase's static permittivity along c", "methods_and_checks": ["DFT, for one domain at 0 K, from structures that the learned potential PET-MAD proposed. Each functional has its own relaxations. Against measurements, the static permittivity of stress-free cells in r²SCAN+rVV10 had errors of +0 to +1% (2 values) in GaN."], "members": [{"member": "n = 0 (Ga48N48)", "r²SCAN+rVV10": 10.54, "r²SCAN": 10.63, "PBEsol": 11.19, "LDA": 10.7, "HSE06": 10.28}, {"member": "n = 1 (Ga47BeN47O)", "r²SCAN+rVV10": 10.55, "r²SCAN": 10.62, "PBEsol": 11.23, "LDA": 10.75, "HSE06": 10.26}, {"member": "n = 2 (Ga46Be2N46O2)", "r²SCAN+rVV10": 10.6, "r²SCAN": 10.65, "PBEsol": 11.29, "LDA": 10.8, "HSE06": 10.26}, {"member": "n = 4 (Ga44Be4N44O4)", "r²SCAN+rVV10": 11.13, "r²SCAN": 11.12, "PBEsol": 11.66, "LDA": 11.06, "HSE06": 10.37}], "agreement": {"margin": 0.05, "all methods": {"on_each_member's_sign": {"agree": 4, "disagree": 0}, "on_each_pair's_order": {"agree": 3, "disagree": 0, "too_close_to_tell": 3}}, "r²SCAN against r²SCAN+rVV10": {"on_each_member's_sign": {"agree": 4, "disagree": 0}, "on_each_pair's_order": {"agree": 3, "disagree": 0, "too_close_to_tell": 3}, "mean_difference": 0.05, "mean_absolute_difference_as_percent_of_the_mean_size": 0.5, "mean_absolute_difference_in_changes_between_members_as_percent_of_their_mean_size": 17.6}, "PBEsol against r²SCAN+rVV10": {"on_each_member's_sign": {"agree": 4, "disagree": 0}, "on_each_pair's_order": {"agree": 4, "disagree": 0, "too_close_to_tell": 2}, "mean_difference": 0.637, "mean_absolute_difference_as_percent_of_the_mean_size": 6.0, "mean_absolute_difference_in_changes_between_members_as_percent_of_their_mean_size": 28.0}, "LDA against r²SCAN+rVV10": {"on_each_member's_sign": {"agree": 4, "disagree": 0}, "on_each_pair's_order": {"agree": 4, "disagree": 0, "too_close_to_tell": 2}, "mean_difference": 0.123, "mean_absolute_difference_as_percent_of_the_mean_size": 1.5, "mean_absolute_difference_in_changes_between_members_as_percent_of_their_mean_size": 46.7}, "HSE06 against r²SCAN+rVV10": {"on_each_member's_sign": {"agree": 4, "disagree": 0}, "on_each_pair's_order": {"agree": 3, "disagree": 0, "too_close_to_tell": 3}, "mean_difference": -0.413, "mean_absolute_difference_as_percent_of_the_mean_size": 3.9, "mean_absolute_difference_in_changes_between_members_as_percent_of_their_mean_size": 85.2}}}, {"quantity": "the wurtzite phase's e33, in C/m²", "methods_and_checks": ["DFT, for one domain at 0 K, from structures that the learned potential PET-MAD proposed. Each functional has its own relaxations. This quantity wasn't checked against measurements in GaN."], "members": [{"member": "n = 0 (Ga48N48)", "r²SCAN+rVV10": 0.79, "r²SCAN": 0.73, "PBEsol": 0.75, "LDA": 0.81, "HSE06": 0.77}, {"member": "n = 1 (Ga47BeN47O)", "r²SCAN+rVV10": 0.82, "r²SCAN": 0.75, "PBEsol": 0.77, "LDA": 0.84, "HSE06": 0.8}, {"member": "n = 2 (Ga46Be2N46O2)", "r²SCAN+rVV10": 0.85, "r²SCAN": 0.79, "PBEsol": 0.79, "LDA": 0.85, "HSE06": 0.83}, {"member": "n = 4 (Ga44Be4N44O4)", "r²SCAN+rVV10": 0.95, "r²SCAN": 0.97, "PBEsol": 0.79, "LDA": 0.83, "HSE06": 1.0}], "agreement": {"margin": 0.015, "all methods": {"on_each_member's_sign": {"agree": 4, "disagree": 0}, "on_each_pair's_order": {"agree": 3, "disagree": 1, "too_close_to_tell": 2}}, "r²SCAN against r²SCAN+rVV10": {"on_each_member's_sign": {"agree": 4, "disagree": 0}, "on_each_pair's_order": {"agree": 6, "disagree": 0}, "mean_difference": -0.0425, "mean_absolute_difference_as_percent_of_the_mean_size": 6.2, "mean_absolute_difference_in_changes_between_members_as_percent_of_their_mean_size": 52.9}, "PBEsol against r²SCAN+rVV10": {"on_each_member's_sign": {"agree": 4, "disagree": 0}, "on_each_pair's_order": {"agree": 5, "disagree": 0, "too_close_to_tell": 1}, "mean_difference": -0.0775, "mean_absolute_difference_as_percent_of_the_mean_size": 9.1, "mean_absolute_difference_in_changes_between_members_as_percent_of_their_mean_size": 72.5}, "LDA against r²SCAN+rVV10": {"on_each_member's_sign": {"agree": 4, "disagree": 0}, "on_each_pair's_order": {"agree": 3, "disagree": 1, "too_close_to_tell": 2}, "mean_difference": -0.02, "mean_absolute_difference_as_percent_of_the_mean_size": 4.7, "mean_absolute_difference_in_changes_between_members_as_percent_of_their_mean_size": 86.3}, "HSE06 against r²SCAN+rVV10": {"on_each_member's_sign": {"agree": 4, "disagree": 0}, "on_each_pair's_order": {"agree": 6, "disagree": 0}, "mean_difference": -0.0025, "mean_absolute_difference_as_percent_of_the_mean_size": 3.2, "mean_absolute_difference_in_changes_between_members_as_percent_of_their_mean_size": 41.2}}}, {"quantity": "the wurtzite phase's d33 with its plane clamped, in pm/V", "methods_and_checks": ["DFT, for one domain at 0 K, from structures that the learned potential PET-MAD proposed. Each functional has its own relaxations. This quantity wasn't checked against measurements in GaN."], "members": [{"member": "n = 0 (Ga48N48)", "r²SCAN+rVV10": 1.96, "r²SCAN": 1.82, "PBEsol": 1.96, "LDA": 1.98, "HSE06": 1.92}, {"member": "n = 1 (Ga47BeN47O)", "r²SCAN+rVV10": 2.04, "r²SCAN": 1.9, "PBEsol": 2.04, "LDA": 2.06, "HSE06": 2.0}, {"member": "n = 2 (Ga46Be2N46O2)", "r²SCAN+rVV10": 2.13, "r²SCAN": 1.99, "PBEsol": 2.1, "LDA": 2.1, "HSE06": 2.09}, {"member": "n = 4 (Ga44Be4N44O4)", "r²SCAN+rVV10": 2.41, "r²SCAN": 2.51, "PBEsol": 2.11, "LDA": 2.07, "HSE06": 2.58}], "agreement": {"margin": 0.05, "all methods": {"on_each_member's_sign": {"agree": 4, "disagree": 0}, "on_each_pair's_order": {"agree": 3, "disagree": 0, "too_close_to_tell": 3}}, "r²SCAN against r²SCAN+rVV10": {"on_each_member's_sign": {"agree": 4, "disagree": 0}, "on_each_pair's_order": {"agree": 6, "disagree": 0}, "mean_difference": -0.08, "mean_absolute_difference_as_percent_of_the_mean_size": 6.1, "mean_absolute_difference_in_changes_between_members_as_percent_of_their_mean_size": 50.0}, "PBEsol against r²SCAN+rVV10": {"on_each_member's_sign": {"agree": 4, "disagree": 0}, "on_each_pair's_order": {"agree": 5, "disagree": 0, "too_close_to_tell": 1}, "mean_difference": -0.0825, "mean_absolute_difference_as_percent_of_the_mean_size": 3.9, "mean_absolute_difference_in_changes_between_members_as_percent_of_their_mean_size": 64.6}, "LDA against r²SCAN+rVV10": {"on_each_member's_sign": {"agree": 4, "disagree": 0}, "on_each_pair's_order": {"agree": 3, "disagree": 0, "too_close_to_tell": 3}, "mean_difference": -0.0825, "mean_absolute_difference_as_percent_of_the_mean_size": 4.8, "mean_absolute_difference_in_changes_between_members_as_percent_of_their_mean_size": 78.5}, "HSE06 against r²SCAN+rVV10": {"on_each_member's_sign": {"agree": 4, "disagree": 0}, "on_each_pair's_order": {"agree": 6, "disagree": 0}, "mean_difference": 0.0125, "mean_absolute_difference_as_percent_of_the_mean_size": 3.4, "mean_absolute_difference_in_changes_between_members_as_percent_of_their_mean_size": 43.7}}}, {"quantity": "the wurtzite phase's thickness coupling kt², in %", "methods_and_checks": ["DFT, for one domain at 0 K, from structures that the learned potential PET-MAD proposed. Each functional has its own relaxations. This quantity wasn't checked against measurements in GaN."], "members": [{"member": "n = 0 (Ga48N48)", "r²SCAN+rVV10": 1.6, "r²SCAN": 1.4, "PBEsol": 1.5, "LDA": 1.7, "HSE06": 1.6}, {"member": "n = 1 (Ga47BeN47O)", "r²SCAN+rVV10": 1.8, "r²SCAN": 1.5, "PBEsol": 1.6, "LDA": 1.8, "HSE06": 1.7}, {"member": "n = 2 (Ga46Be2N46O2)", "r²SCAN+rVV10": 1.9, "r²SCAN": 1.6, "PBEsol": 1.6, "LDA": 1.8, "HSE06": 1.9}, {"member": "n = 4 (Ga44Be4N44O4)", "r²SCAN+rVV10": 2.3, "r²SCAN": 2.4, "PBEsol": 1.6, "LDA": 1.7, "HSE06": 2.7}], "agreement": {"margin": 0.15, "all methods": {"on_each_member's_sign": {"agree": 4, "disagree": 0}, "on_each_pair's_order": {"agree": 0, "disagree": 0, "too_close_to_tell": 6}}, "r²SCAN against r²SCAN+rVV10": {"on_each_member's_sign": {"agree": 4, "disagree": 0}, "on_each_pair's_order": {"agree": 4, "disagree": 0, "too_close_to_tell": 2}, "mean_difference": -0.175, "mean_absolute_difference_as_percent_of_the_mean_size": 11.8, "mean_absolute_difference_in_changes_between_members_as_percent_of_their_mean_size": 59.1}, "PBEsol against r²SCAN+rVV10": {"on_each_member's_sign": {"agree": 4, "disagree": 0}, "on_each_pair's_order": {"agree": 0, "disagree": 0, "too_close_to_tell": 6}, "mean_difference": -0.325, "mean_absolute_difference_as_percent_of_the_mean_size": 17.1, "mean_absolute_difference_in_changes_between_members_as_percent_of_their_mean_size": 86.4}, "LDA against r²SCAN+rVV10": {"on_each_member's_sign": {"agree": 4, "disagree": 0}, "on_each_pair's_order": {"agree": 0, "disagree": 0, "too_close_to_tell": 6}, "mean_difference": -0.15, "mean_absolute_difference_as_percent_of_the_mean_size": 10.5, "mean_absolute_difference_in_changes_between_members_as_percent_of_their_mean_size": 100.0}, "HSE06 against r²SCAN+rVV10": {"on_each_member's_sign": {"agree": 4, "disagree": 0}, "on_each_pair's_order": {"agree": 4, "disagree": 0, "too_close_to_tell": 2}, "mean_difference": 0.075, "mean_absolute_difference_as_percent_of_the_mean_size": 6.6, "mean_absolute_difference_in_changes_between_members_as_percent_of_their_mean_size": 68.2}}}, {"quantity": "the wurtzite phase's C33, in GPa", "methods_and_checks": ["DFT, for one domain at 0 K, from structures that the learned potential PET-MAD proposed. Each functional has its own relaxations. Against measurements, the stiffness of stress-free cells in r²SCAN+rVV10 had errors of −2 to +5% (5 values) in GaN."], "members": [{"member": "n = 0 (Ga48N48)", "r²SCAN+rVV10": 404.0, "r²SCAN": 399.0, "PBEsol": 382.0, "LDA": 409.0, "HSE06": 401.0}, {"member": "n = 1 (Ga47BeN47O)", "r²SCAN+rVV10": 401.0, "r²SCAN": 397.0, "PBEsol": 379.0, "LDA": 406.0, "HSE06": 399.0}, {"member": "n = 2 (Ga46Be2N46O2)", "r²SCAN+rVV10": 399.0, "r²SCAN": 394.0, "PBEsol": 377.0, "LDA": 404.0, "HSE06": 396.0}, {"member": "n = 4 (Ga44Be4N44O4)", "r²SCAN+rVV10": 393.0, "r²SCAN": 386.0, "PBEsol": 372.0, "LDA": 398.0, "HSE06": 387.0}], "agreement": {"margin": 1.5, "all methods": {"on_each_member's_sign": {"agree": 4, "disagree": 0}, "on_each_pair's_order": {"agree": 6, "disagree": 0}}, "r²SCAN against r²SCAN+rVV10": {"on_each_member's_sign": {"agree": 4, "disagree": 0}, "on_each_pair's_order": {"agree": 6, "disagree": 0}, "mean_difference": -5.25, "mean_absolute_difference_as_percent_of_the_mean_size": 1.3, "mean_absolute_difference_in_changes_between_members_as_percent_of_their_mean_size": 25.7}, "PBEsol against r²SCAN+rVV10": {"on_each_member's_sign": {"agree": 4, "disagree": 0}, "on_each_pair's_order": {"agree": 6, "disagree": 0}, "mean_difference": -21.8, "mean_absolute_difference_as_percent_of_the_mean_size": 5.4, "mean_absolute_difference_in_changes_between_members_as_percent_of_their_mean_size": 8.6}, "LDA against r²SCAN+rVV10": {"on_each_member's_sign": {"agree": 4, "disagree": 0}, "on_each_pair's_order": {"agree": 6, "disagree": 0}, "mean_difference": 5.0, "mean_absolute_difference_as_percent_of_the_mean_size": 1.3, "mean_absolute_difference_in_changes_between_members_as_percent_of_their_mean_size": 0.0}, "HSE06 against r²SCAN+rVV10": {"on_each_member's_sign": {"agree": 4, "disagree": 0}, "on_each_pair's_order": {"agree": 6, "disagree": 0}, "mean_difference": -3.5, "mean_absolute_difference_as_percent_of_the_mean_size": 0.9, "mean_absolute_difference_in_changes_between_members_as_percent_of_their_mean_size": 34.3}}}]}